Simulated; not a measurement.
{"formula": "Fe4Ni15Pt", "space_group": "P4/mmm", "property": "electric field gradients and quadrupole couplings", "method": {"name": "r²SCAN", "program": "dft", "known_error": "In our tests on 74 crystals, none a known magnet or with a U, 83 quadrupole couplings lay typically 10% from the measured ones, but small ones can be far off, and in four salts with nearly degenerate d orbitals Fe's Mössbauer splittings were mostly 1.6 to 3 times too large."}, "notes": ["Spin–orbit coupling is left out, which can move the gradients at and beside Pt. In our tests it moved some heavy elements' by next to nothing, and Bi's in Bi₂Se₃ by over half.", "The gradients are those of the magnetic state, whose order, uneven filling of the orbitals or slight distortion can give a site a gradient or an asymmetry that the structure's symmetry forbids.", "The remaining notes are on the crystal's structure and ground state.", "r²SCAN puts the magnetic metals Cr, Fe and Co too low in energy beside many of their compounds, so one that has been made can seem unstable, most of all where that element is among its competing phases.", "r²SCAN can give a metal moments that are too large, or that the real one lacks, and can choose the wrong order."], "caution": "Some of these results are doubtful; see the notes after them.", "structure": {"cell": {"a": 3.541, "c": 17.63}, "sites": [["Fe", "2g", 0, 0, 0.203], ["Fe", "2g", 0, 0, 0.4011], ["Ni", "1c", 0.5, 0.5, 0], ["Ni", "2e", 0, 0.5, 0.5], ["Ni", "2h", 0.5, 0.5, 0.204], ["Ni", "2h", 0.5, 0.5, 0.4013], ["Ni", "4i", 0, 0.5, 0.106], ["Ni", "4i", 0, 0.5, 0.3025], ["Pt", "1a", 0, 0, 0]], "relaxed_in": "r²SCAN", "starting_structure": "a calculated one from the Alexandria database"}, "values": {"sites": null}, "ground_state": {"method": "r²SCAN", "program": "dft", "energy_above_hull_meV_per_atom": 13, "magnetic_order": "ferromagnetic"}, "notes_on_the_results": {"notes": ["The gradients are for atoms at rest. Vzz is the tensor's principal value of largest size, in 10²¹ V/m², and η its asymmetry. A site's number counts its element's sites in the structure's order. None is given as a value, since a gradient at Pt didn't settle.", "The gradient at Pt didn't settle, since its Vzz of about +0.15 changes by 0.07 on a coarser mesh of k-points.", "Vzz at other sites: Fe1 −0.83, Fe2 −0.14, Ni1 +2.75, Ni2 +1.12, Ni3 +1.34, Ni4 +1.07, Ni5 +2.17, Ni6 +1.30.", "At another element's site that isn't called unsure, a coarser mesh of k-points may change the gradient by up to a quarter, or by 0.04 × 10²¹ V/m² where it is small."]}, "run_times": {"this_property": ["r²SCAN single point with electric field gradients, 2 runs (20 atoms, spin-polarised, 800 eV cutoff): 3.9 min (392 k-points) and 5.5 min (900 k-points) on 16 vCPUs (Intel Xeon)."]}}